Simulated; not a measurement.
{"formula": "C5H10F2N2", "space_group": "C2/c", "property": "band gap", "method": {"name": "HSE06, without phonons or spin–orbit coupling, but for the values that name the coupling", "program": "dft", "known_error": "In our tests on crystals of molecules or rare-gas atoms, HSE06's gap was 2 to 4.6 eV narrower than our G₀W₀'s and 3.8 narrower than one measured band gap, though 0.3 above one edge of absorption."}, "notes": ["HSE06's band edges were sought on its k-mesh, at points where the ground state's bands lie at or near their edges, and where its own levels pointed to a narrower gap. So a place that symmetry doesn't fix is usually taken from those bands, and is only rough.", "Coordinates of k are in the reciprocal axes of the conventional cell."], "structure": {"cell": {"a": 10.07, "b": 5.993, "c": 10.168, "beta": 96.78}, "sites": [["C", "4e", 0, 0.0632, 0.25], ["C", "8f", 0.0561, 0.3004, 0.8068], ["C", "8f", 0.2009, 0.0119, 0.4047], ["H", "8f", 0.0168, 0.3272, 0.902], ["H", "8f", 0.1338, 0.4232, 0.7959], ["H", "8f", 0.1571, 0.0172, 0.4984], ["H", "8f", 0.2111, 0.4051, 0.0839], ["H", "8f", 0.2322, 0.1796, 0.3801], ["N", "8f", 0.1079, 0.0735, 0.7964], ["F", "8f", 0.0357, 0.2142, 0.1546]], "relaxed_in": "r²SCAN+rVV10", "starting_structure": "a measured one from the Crystallography Open Database"}, "values": {"band_gap_eV": 6.8, "gap_type": "indirect, but nearly direct", "valence_top_at": "Γ", "conduction_bottom_at": "near k = (0.25, 0, 0.34)", "least_direct_gap_eV": 6.82, "least_direct_gap_at": "near k = (0.19, 0.02, 0.21)", "band_gap_with_spin_orbit_eV": 6.8}, "ground_state": {"method": "r²SCAN+rVV10", "program": "dft", "energy_above_hull_meV_per_atom": 262, "band_gap_eV": 5.67, "magnetic_order": "none"}, "notes_on_the_results": {"notes": ["At their nearest, the two edges' k-points lie 0.28 Å⁻¹ apart.", "Spin–orbit coupling doesn't change the gap in r²SCAN on this structure, and so is taken not to change HSE06's.", "The remaining notes are on the crystal's structure and ground state.", "Its volume ends 7% smaller than in the measured structure from which it began. The calculation leaves out thermal and zero-point expansion."]}, "run_times": {"this_property": ["HSE06 single point with band energies (38 atoms, 24 k-points, bands at 4 k-points): 17 s on 16 vCPUs (AMD EPYC).", "r²SCAN single point (38 atoms, 36 k-points): 10 s on 4 vCPUs (AMD EPYC).", "r²SCAN single point (38 atoms, 128 k-points): 10 s on 16 vCPUs (AMD EPYC).", "r²SCAN single point with band energies, 3 runs (38 atoms, 36 k-points): from 7 s (bands at 25 k-points) to 9 s (bands at 74 k-points) on 16 vCPUs (AMD EPYC), summing to 24 s.", "r²SCAN+SOC single point with band energies (38 atoms, 36 k-points, with a search for the band edges over many further k-points): 16 s on 16 vCPUs (AMD EPYC).", "Together these used 19 vCPU-minutes.", "Of these, the runs added for a study of the band edges with spin–orbit coupling (methods run: r²SCAN, r²SCAN+SOC) used 14 vCPU-minutes.", "A calculation may also rest on runs that weren't added for it."]}}